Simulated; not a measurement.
{"property": "binding energies and charge levels of a defect pair", "host": "β-Ga₂O₃", "formula": "Ga2O3", "space_group": "C2/m", "defect": "Zn on a site of Ga next to Zr on a site of Ga", "symbol": "Zn_Ga–Zr_Ga", "method": "The defects' values and the gaps are calculated by DFT, and not measured. The main ones are the hybrid HSE06's, with PBE0's and r²SCAN's beside them where those were obtained. The program is the DFT code, a plane-wave PAW code, at 420 eV, with one mean-value k-point in each supercell. In every functional the cell is held at r²SCAN's lattice, and the host's sites and the distances between them are r²SCAN's. At each charge r²SCAN relaxed many starts in the small cell (sites, bonds made or broken, spins and random moves), and the best of those in the main cell. HSE06 then relaxed the best few at the charges that might be stable, with further starts where a carrier might settle on one atom. PBE0, whose gap is wider, relaxed HSE06's lowest states again. Charged cells have Kumagai and Oba's correction (Phys. Rev. B 89, 195205), by our own code, with the static permittivity. Band edges are the perfect crystal's in the same functional, a hybrid's from a coarse mesh plus r²SCAN's change to a fine one, and they aren't shifted to the measured gap. As a check of the size, r²SCAN's lowest structures were relaxed again in the large cell. There is no spin–orbit coupling, dispersion term or vibrational energy. Each run's spin is collinear and fixed. Open shells with no net spin were tried only on dangling bonds in a covalent crystal, or where some moments had turned over by themselves. Holes on separate anions were mostly tried only with parallel spins, so their net spin is undecided.", "known_error": "Against 60 measured levels of pairs, most of them in Si and none a deep one in an oxide, this method's HSE06 missed by 0.09 eV on average and by at most 0.42, so close levels or spins may be in the wrong order, and 14 of the 60 came out metastable or at or beyond a band's edge. Against 18 measured binding energies HSE06 missed by 0.21 eV on average and by at most 0.74, nearly always binding too strongly. Other functionals' values weren't checked against measurements. Levels in wide-gap oxides and nitrides are probably less sure, since they move with the share of exact exchange. The large cell moved about 95% of r²SCAN's levels and bindings by 0.09 eV or less, though it tends to move a layered host's further. Searching 61 defects again, with three times the random moves, found a lower state in HSE06 for 5 of them, by 0.2 to 0.5 eV, and at 7 of 183 stable charges.", "definitions": "The two parts are nearest neighbours of their kinds of site, and an interstitial lies beside its partner or on an atom beside it. A binding energy is the separate parts' energy less the pair's, so it's positive where they attract. At a fixed charge the parts share it in the cheapest way that their counted states allow, which may leave a hole (h⁺) or an electron (e⁻) to the crystal. At a given Fermi level each has its own stable charge, and electrons come and go at that level. A neutral defect is the lowest of its neutral state and its charged ones with their carriers given to the crystal, at the band's edge or self-trapped. Each charge has the lowest sites, shape and spin that were found for it, so a level may join states on unlike sites. Levels are thermodynamic. Stable charges, structures and unlabelled values are HSE06's. A level at or just beyond an edge is of a localised state, and may lie inside the real gap, above all where HSE06's is too narrow. Another functional's values are for the same charges, from its own valence band, and may lie outside its own gap. They're left out where no such state was obtained in it, or its lowest isn't counted. A state isn't counted if a carrier has over 30% of its weight spread on the far half of the atoms, so shallow, hydrogen-like levels are missing, and such a donor or acceptor shows as charged across the gap. Nor is one in which the host breaks down at an extreme charge, by joining its anions with more holes than the parts bring or by further atoms leaving their sites, though most that have a milder charge's shape do count, as do most pairs with v_O at +2. Such states weren't searched in full. A state's energy is its cell's less the perfect cell's, with its electrons exchanged at the valence band's top and no reservoir for its atoms. Its nearest atoms are in Å from its middle. An atom's moment is the spin in its share of the cell, which can be a neighbour's dangling bond's. A small v is a vacancy.", "band_gap_eV": {"HSE06": 4.18, "PBE0": 4.9, "r2SCAN": 3.03}, "binding_energies": {"at_fixed_charge": [{"reaction": "Zn_Ga(0) + Zr_Ga(+1) → Zn_Ga–Zr_Ga(+1)", "binding_eV": {"HSE06": 0.18, "PBE0": 0.18, "r2SCAN": 0.16, "r2SCAN_in_the_large_cell": 0.17}}, {"reaction": "Zn_Ga(-1) + Zr_Ga(+1) → Zn_Ga–Zr_Ga(0)", "binding_eV": {"HSE06": 0.56, "PBE0": 0.56, "r2SCAN": 0.55, "r2SCAN_in_the_large_cell": 0.55}}], "by_fermi_level_in_HSE06": [{"fermi_level": "the host's own trapped hole's", "reaction": "Zn_Ga(+1) + Zr_Ga(+1) + e⁻ → Zn_Ga–Zr_Ga(+1)", "binding_eV": {"HSE06": -0.25}}, {"fermi_level": "mid-gap", "reaction": "Zn_Ga(-1) + Zr_Ga(+1) → Zn_Ga–Zr_Ga(0)", "binding_eV": {"HSE06": 0.56}}, {"fermi_level": "the conduction band's bottom", "reaction": "Zn_Ga(-1) + Zr_Ga(+1) → Zn_Ga–Zr_Ga(0)", "binding_eV": {"HSE06": 0.56}}], "between_neutral_defects_in_HSE06": {"binding_eV": {"HSE06": 3.76}, "with_their_carriers_in_the_crystal": ["Zr_Ga(+1)"]}}, "stable_charges_in_HSE06": [1, 0], "charge_transition_levels": [{"transition": "(+1/0)", "above_valence_band_eV": {"HSE06": 0.6, "PBE0": 0.98, "r2SCAN": 0.0, "r2SCAN_in_the_large_cell": 0.03}, "below_conduction_band_in_HSE06_eV": 3.58}], "parts_alone": {"Zn_Ga": {"stable_charges_in_HSE06": [1, 0, -1], "charge_transition_levels": [{"transition": "(+1/0)", "above_valence_band_eV": {"HSE06": 0.67, "PBE0": 1.05, "r2SCAN": -0.02, "r2SCAN_in_the_large_cell": -0.01}, "below_conduction_band_in_HSE06_eV": 3.51}, {"transition": "(0/-1)", "above_valence_band_eV": {"HSE06": 0.98, "PBE0": 1.36, "r2SCAN": 0.4, "r2SCAN_in_the_large_cell": 0.41}, "below_conduction_band_in_HSE06_eV": 3.21}]}, "Zr_Ga": {"stable_charges_in_HSE06": [1], "charge_transition_levels": []}}, "states": [{"method": "HSE06", "charge": 1, "stable_for_fermi_levels_eV": [0.0, 0.6], "net_spin_μB": 1, "structure": "One Zn lies on a 4-fold site of Ga, with 4 O at 1.90 to 1.98 Å. One Zr lies on a 6-fold site of Ga, with 6 O at 1.97 to 2.21 Å. Those two atoms are 3.26 Å apart. Its largest moments, in μB, are 0.69 on O and 0.25 on O.", "energy_eV": {"HSE06": 58.367}, "of_which_Kumagai_Oba_correction_eV": 0.222, "nearest_atoms": ["Zn 0.03 0.74 1.46", "Zr -0.03 -0.74 -1.46", "O -1.36 0.77 2.76", "O 1.12 -0.82 1.58", "O -0.39 0.89 -0.42", "O 1.07 2.37 1.86", "O -0.39 -2.38 -0.34", "O 2.00 -0.76 -1.22", "O -1.99 -0.76 -2.27", "O 0.12 0.78 -3.03", "O 0.12 -2.30 -3.01", "O 0.54 2.29 4.17"], "next_state_found": {"method": "HSE06", "higher_by_eV": {"HSE06": 0.06}, "net_spin_μB": 1, "structure": "One Zn lies on a 4-fold site of Ga, with 4 O at 1.86 to 2.05 Å. One Zr lies on a 6-fold site of Ga, with 6 O at 1.96 to 2.19 Å. Those two atoms are 3.45 Å apart. Its largest moments, in μB, are 0.74 on O and 0.21 on O."}}, {"method": "HSE06", "charge": 0, "stable_for_fermi_levels_eV": [0.6, 4.18], "net_spin_μB": 0, "structure": "One Zn lies on a 6-fold site of Ga, with 6 O at 1.99 to 2.30 Å. One Zr lies on a 6-fold site of Ga, with 6 O at 1.97 to 2.22 Å. Those two atoms are 3.09 Å apart.", "energy_eV": {"HSE06": 58.969}, "of_which_Kumagai_Oba_correction_eV": 0, "nearest_atoms": ["Zn 0.01 -1.54 0.01", "Zr -0.01 1.54 -0.01", "O 0.42 0.08 -1.25", "O 0.43 -3.09 -1.16", "O -1.97 -1.42 -0.32", "O -2.03 1.59 -0.32", "O 0.34 3.21 -1.16", "O -0.13 0.15 1.56", "O 1.95 -1.43 0.80", "O 1.98 1.63 0.74", "O -0.14 -3.07 1.50", "O -0.15 3.18 1.48"], "next_state_found": {"method": "HSE06", "higher_by_eV": {"HSE06": 0.04}, "net_spin_μB": 0, "structure": "One Zn lies on a 4-fold site of Ga, with 4 O at 1.90 to 1.97 Å. One Zr lies on a 6-fold site of Ga, with 6 O at 1.95 to 2.22 Å. Those two atoms are 3.30 Å apart."}}], "search": {"charges_tried": [-2, -1, 0, 1, 2], "r2SCAN_relaxations_in_the_small_cell": 318, "r2SCAN_relaxations_in_the_main_cell": 25, "HSE06_relaxations": 16}, "host_crystal": {"lattice": "relaxed in r²SCAN", "primitive_cell_Å": ["0.0000 3.0389 0.0000", "-1.3883 0.0000 5.6397", "6.1273 -1.5195 0.0024"], "atoms_Å": ["Ga 0.7000 0.0000 1.6630", "Ga 4.0390 1.5195 3.9792", "Ga 3.9246 0.0000 1.0480", "Ga 0.8144 1.5195 4.5941", "O 1.1667 0.0000 3.4363", "O 3.5723 1.5195 2.2059", "O 2.0360 0.0000 0.3591", "O 2.7030 1.5195 5.2830", "O 5.0319 0.0000 4.2674", "O -0.2929 1.5195 1.3748"], "static_permittivity_in_r2SCAN_xx_yy_zz": [10.2, 10.4, 12.2], "supercells": {"small": {"atoms": 80, "nearest_image_Å": 9.5}, "main": {"atoms": 170, "nearest_image_Å": 12.6, "matrix": [[-2, -2, -1], [-4, 1, 0], [1, -1, -2]], "k_point": [0.23, -0.188, -0.083]}, "large": {"atoms": 340, "nearest_image_Å": 16.3}}}, "notes_on_the_results": {"notes_with_values_in_HSE06_unless_they_name_another_method": ["In HSE06 the host traps a hole by itself, 0.24 eV from the band's edge, so a further one that a defect holds no more than 0.05 eV deeper isn't counted."]}, "run_times": ["search of many r²SCAN relaxations, four at a time, in the small cell, 8 runs (80 atoms): 769 to 1,395 s each on 16 vCPUs (AMD EPYC, Intel Xeon).", "r²SCAN relaxation, in the main cell, 26 runs: 52 to 368 s each on 8 vCPUs (AMD EPYC).", "HSE06 band edges, in the primitive cell (10 atoms): 16 s on 32 vCPUs (AMD EPYC).", "r²SCAN band edges, in the primitive cell, 2 runs (10 atoms): 4 to 44 s each on 32 vCPUs (AMD EPYC).", "HSE06 relaxation, in the main cell, 17 runs: 7 to 27 s each on one H100.", "r²SCAN relaxation, in the large cell: 58 s on 32 vCPUs (AMD EPYC).", "r²SCAN relaxation, in the large cell, 3 runs: 6 to 13 s each on one H100.", "PBE0 relaxation, in the main cell, 4 runs: 6 to 11 s each on one H100.", "PBE0 band edges, in the primitive cell (10 atoms): 13 s on 32 vCPUs (AMD EPYC)."]}